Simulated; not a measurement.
{"formula": "(NH4)2Co[B6O7(OH)6]2·4H2O", "space_group": "P-1", "property": "magnetic ground state among collinear orders", "method": {"name": "r²SCAN+U+rVV10 (U = 2.3 eV on Co)", "program": "dft", "known_error": "On oxides and halides with a U in our tests, it told rightly whether a magnet has a net moment or is an antiferromagnet in 158 of 184, missed measured ordered moments by 0.3 μB on average, and gave an order to 10 of 11 that really have none. Its competing phases and elements may have used any of our builds. Put on one zero, their energies agreed within 0.13 meV per atom in nine of ten, but about one magnetic run in fifty ended in another state."}, "notes": ["The moments are spins alone, and a site's is that within a sphere whose radius is about 0.4 of its atom's shortest bond.", "In our tests on oxides, the gap in r²SCAN with a U missed measured ones by 0.5 eV on average, and was about as often too wide as too narrow."], "caution": "Some of these results are doubtful; see the notes after them.", "structure": {"cell": {"a": 7.379, "b": 7.773, "c": 10.872, "alpha": 107.99, "beta": 95.66, "gamma": 89.71}, "sites": [["N", "2i", 0.2722, 0.6375, 0.5982], ["H", "2i", 0.0321, 0.3514, 0.0336], ["H", "2i", 0.1259, 0.0367, 0.6031], ["H", "2i", 0.1145, 0.2966, 0.2592], ["H", "2i", 0.1367, 0.9625, 0.7883], ["H", "2i", 0.1682, 0.6319, 0.6529], ["H", "2i", 0.1991, 0.2689, 0.7782], ["H", "2i", 0.2192, 0.6779, 0.5198], ["H", "2i", 0.2805, 0.1865, 0.1094], ["H", "2i", 0.2804, 0.4578, 0.864], ["H", "2i", 0.3125, 0.9665, 0.8807], ["H", "2i", 0.3256, 0.5112, 0.5644], ["H", "2i", 0.3751, 0.7277, 0.6495], ["H", "2i", 0.3917, 0.4286, 0.0697], ["H", "2i", 0.3902, 0.2916, 0.6339], ["Co", "1a", 0, 0, 0], ["B", "2i", 0.1063, 0.5602, 0.2879], ["B", "2i", 0.1272, 0.892, 0.3519], ["B", "2i", 0.1677, 0.6968, 0.1159], ["B", "2i", 0.3333, 0.0087, 0.2075], ["B", "2i", 0.3588, 0.1416, 0.4464], ["B", "2i", 0.4586, 0.7576, 0.0395], ["O", "2i", 0.0175, 0.7506, 0.0403], ["O", "2i", 0.0558, 0.0505, 0.6775], ["O", "2i", 0.0858, 0.4091, 0.3255], ["O", "2i", 0.1172, 0.5466, 0.1601], ["O", "2i", 0.1194, 0.7231, 0.3825], ["O", "2i", 0.1876, 0.9165, 0.8602], ["O", "2i", 0.2053, 0.115, 0.1479], ["O", "2i", 0.2255, 0.8598, 0.2304], ["O", "2i", 0.2288, 0.0267, 0.4599], ["O", "2i", 0.2849, 0.3651, 0.7807], ["O", "2i", 0.3237, 0.638, 0.0401], ["O", "2i", 0.411, 0.2985, 0.0456], ["O", "2i", 0.422, 0.123, 0.329], ["O", "2i", 0.4341, 0.2815, 0.55], ["O", "2i", 0.4674, 0.9316, 0.1177]], "relaxed_in": "r²SCAN+U+rVV10 (U = 2.3 eV on Co)", "starting_structure": "a measured one from the Crystallography Open Database"}, "values": {"magnetic_order": "ferromagnetic", "kind_of_order_is_decided_in_this_method": false, "net_moment_μB_per_formula_unit": 3.0, "magnetisation_T": 0.059, "site_moments_μB": {"Co": 2.64}}, "ground_state": {"method": "r²SCAN+U+rVV10", "program": "dft", "energy_above_hull_meV_per_atom": 0}, "notes_on_the_results": {"notes": ["The magnetic order is undecided, since the lowest states are too close to rank with confidence. One of them has opposed spins and no net moment, and the values are for another. The spins lie 7.4 Å or more apart and hardly couple, so they would be paramagnetic at all but the lowest temperatures.", "This is the lowest state found from nine collinear starts. With the full k-points, and relaxed only where that promised a gain, the best other state, in which the share of Co–Co pairs that are opposed is all at 7.38 Å, all at 7.77 Å and all at 10.87 Å, lies within 0.1 meV per Co of it.", "The electrons with a U may settle in several states, and this is the lowest that a search found in this cell."]}}